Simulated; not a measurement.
{"formula": "HfNbAg", "space_group": "P4/nmm", "property": "orbital make-up of the electronic states", "method": {"name": "r²SCAN, with Löwdin's projections of the states", "program": "our DFT code", "known_error": "In our tests on 61 crystals, our DFT code and VASP agreed within 0.05 eV on a centre and 1 point on a share nine times in ten, but another choice of orbitals often changes a share by 10 to 60% of itself, and typically moves a centre by 0.1 eV, or by 0.3 for an early metal's d and 0.7 for a metal's p."}, "notes": ["Our DFT code projects the states on free atoms' orbitals, made orthogonal by Löwdin's method, and our own script averages over energy, so counts and shares are approximate.", "A shell's centre is the mean energy of the middle 80% of its filled states, over all its element's atoms, and its marks are the means around their 10% and 90% points. Its count includes its share of the bonds, so a formally empty shell has one too.", "Energies are from the Fermi level, and states are counted down to −12 eV, or −17 for Hf 5d and Nb 4d. A shell may have gaps between its marks, so its centre is a mean and needn't be a level. Weight in a distant band can pull a mark far out, and the centre too.", "Densities of states are of both spins, and are converged to about 5%, except beside narrow peaks and in dips. Those at the Fermi level are averaged over about 0.1 eV, so beside a steep edge they take in its tail.", "The rest of the states lies in shells that aren't named, such as most elements' outer s, or in no orbital, as between the atoms. Most metals' empty p shells aren't projected on, so their neighbours' counts and shares take in part of that weight.", "These states are calculated without spin–orbit coupling, which would split Hf 5d."], "structure": {"origin_choice": 2, "cell": {"a": 3.409, "c": 9.728}, "sites": [["Hf", "2c", 0.25, 0.25, 0.2459], ["Nb", "2c", 0.25, 0.25, 0.5772], ["Ag", "2c", 0.25, 0.25, 0.9227]], "relaxed_in": "r²SCAN", "starting_structure": "a calculated one from the Alexandria database"}, "values": {"filled_shells": {"Hf 5d": {"electrons_per_atom": 3.0, "centre_eV": -1.84, "lower_mark_eV": -5.0, "upper_mark_eV": -0.3}, "Nb 4d": {"electrons_per_atom": 4.3, "centre_eV": -1.61, "lower_mark_eV": -3.1, "upper_mark_eV": -0.4}, "Ag 4d": {"electrons_per_atom": 9.7, "centre_eV": -5.44, "lower_mark_eV": -6.4, "upper_mark_eV": -4.3}}, "states_at_the_fermi_level_per_eV_per_atom": 0.78, "mean_states_per_eV_per_atom_in_ranges_from_the_fermi_level": {"−1.5 to 0 eV": 0.92, "−0.3 to 0 eV": 0.89, "0 to 0.3 eV": 0.77, "0 to 1.5 eV": 0.58}, "shares_at_the_fermi_level_percent": {"Nb 4d": 42, "Hf 5d": 36, "Ag 4d": 2, "the rest": 20}, "states_at_the_fermi_level_per_eV_per_atom_of_its_element": {"Hf 5d": 0.84, "Nb 4d": 0.99, "Ag 4d": 0.044}}, "ground_state": {"method": "r²SCAN", "program": "our DFT code", "energy_above_hull_meV_per_atom": 0, "magnetic_order": "none"}, "notes_on_the_results": {"notes": ["Within 1.5 eV of the Fermi level the density of states, per eV and atom and averaged over about 0.1 eV, is highest (1.76) at −1.15 eV. It stays above half of that from −1.28 to −0.93 eV. Within 1.5 eV of the Fermi level it is lowest (0.27) at +0.85 eV."]}, "run_times": {"this_property": ["Our DFT code, r²SCAN single point with density of states (6 atoms, 400 k-points, 2,527-point k-mesh for the density of states): 36 s on 4 vCPUs (AMD EPYC)."]}}